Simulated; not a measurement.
{"case": "Sc in place of Ni at the interface of NiSi(101) on Si(111)", "method": "The results below are calculated by density functional theory, and not measured. Each follows the name of its functional. The learned potential PET-MAD relaxed 203 starting structures. From its lowest and undistorted sites, r²SCAN in our DFT code (PAW, 500 eV, Gaussian smearing of 0.1 eV) relaxed 21 to 0.02 eV/Å on a shifted 3×3 k-mesh, and gave the listed sites' values on 6×6. The slab has a dipole correction. Its two ends are held, at the distance that PET-MAD's relaxation or else the clean cell gave, unless r²SCAN's stress across it was over 0.3 GPa and so reset that. HSE06, also in our DFT code, ran on the whole cell at r²SCAN's structures. Its value is its difference from r²SCAN on 4×4, added to r²SCAN's. Taking that on 3×3 instead moves the energies and shifts that are given by up to 0.03 eV. For 4 of HSE06's sites our DFT code warned that a state with a gap or unpaired electrons might lie lower, which wasn't pursued. Band edges are the bulk crystal's in the same functional, placed in the cell by the potential at its atoms. For the lower density, only each region's lowest site, and any undistorted rival of a distorted one, were relaxed again by r²SCAN in a wider cell, with spin where they had it and values on 3×3. The meshes leave a change of under about 0.03 eV between the densities unresolved. A site has spin only where a moment is given. Nothing has spin–orbit coupling.", "check_against_measurements": "This method failed its check against measurements: r²SCAN missed 14 segregation and partition energies at silicides and germanides by 0.46 eV (root mean square), against 0.28 eV for guessing zero, though nearly all of those rest on one study each and about half weren't at equilibrium. Its shifts at the lowest site missed 22 measured changes in the effective barrier, mostly at unknown densities of dopant, by 0.26 eV, against 0.29 eV for guessing no change, and had the right sign for only 11 of the 15 that were 0.1 eV or more. No measurement tested the segregation energy from the semiconductor's interior, which site is lowest, the barriers themselves, or any value in HSE06 or at the lower density.", "numerical_checks": "In 24 cases at contacts, r²SCAN single points in VASP came within 0.08 eV of our DFT code's for one segregation energy each and any shift, and a finer k-mesh moved those by up to 0.04 eV. A longer search found no lower site for that energy but for a form of Se in Si that only a dense sheet can take. A slab thinner by a fifth moved four dopants' energies at one contact by up to 0.07 eV from the semiconductor's interior and 0.13 eV from the metal's.", "limits": "This is one ordered interface at 0 K, with one dopant atom in each cell. It has no steps, dislocations, vacancies, clusters or second phases, which can dominate a real sample, and nothing tests whether so much of the dopant would dissolve.", "interface": "Calculated figures here are r²SCAN's, unless another method is named. NiSi (MnP type, space group Pnma, with a = 5.11, b = 3.35 and c = 5.57 Å before straining) is laid with its (101) face on Si(111), and its [1 0 −1] direction along the semiconductor's [1 0 −1]. The semiconductor has r²SCAN's own lattice, and the contact is strained to fit it, by +1.9% along that direction and −0.4% across it. That leaves it under a mean tension of 2.4 GPa, which a relaxed film lacks. That stress lowers a dopant's energy inside the contact by about 0.08 eV for each 5 Å³ that it adds, and does the opposite for one that shrinks the crystal. This orientation was picked because it fits a small cell, and needn't be the one in which a real film grows. The Si ends in a plane of 4 Si. The next plane has 4 Si, and the one over it 4 Ni and 2 Si. At the interface, 3 Si lie off the contact's own sites, and are counted with it. The bonds from the semiconductor to the contact, up to 1.2 times the sum of the covalent radii, are 4 Si–Si of 2.31 to 2.40 Å. The slab has 29 Å of the semiconductor under 15 Å of the contact. The contact's far face is held on the strained crystal's sites, and is bare. Hydrogen closes every bond of the semiconductor's far face. The learned potential PET-MAD searched over where each crystal ends and how the two lie, with single atoms of Ni and Si added or removed, and r²SCAN relaxed 10 of its lowest structures. The lowest of those was taken. Short anneals with that potential then found no lower arrangement of the same atoms. The search may have missed a lower structure, and kept only abrupt ones, so any mixing or further reaction of the two crystals is left out. The structure wasn't compared with a measured one.", "definitions": "The segregation energy is that of the cell with Sc on the lowest site found at the interface, less that with it on the lowest found in one side's interior, both in place of Ni. It is negative where the dopant prefers the interface, which reaches from about 3.1 Å under the boundary to 3.5 Å over it. The boundary is the height at which Si, below, meets NiSi. The energies in sites count from that lowest site at the interface. Every cell is neutral and has one dopant, so in an interior too the dopants form a sheet. Its carriers can pass to the other side, 1 to 2 nm away, so that reference isn't a bulk crystal's at a set Fermi level. The shift is the doped cell's barrier for electrons less the clean cell's, from the electrostatic potential at the deep atoms of each side, so that it includes any band bending in the first 1 to 2 nm. The barrier for holes changes by as much the other way. A barrier lies between the Fermi level and a band edge of bulk Si, and is negative where the Fermi level is in that band. Sc was also tried in place of Si or as an interstitial, with DFT only where the potential put that near the lowest. Sites that replace different atoms are compared at the chemical potentials that the crystals Si and NiSi set.", "warnings": ["Some of these results are doubtful; see the notes after them."], "dopant_density_in_1e14_per_cm2": 1.95, "segregation_energy_eV": {"from the interior of NiSi": {"r2SCAN": -2.02, "HSE06": -2.03}}, "electron_barrier_shift_eV": {"r2SCAN": -0.13, "HSE06": -0.13}, "lowest_site_at_the_interface": {"relaxed_in": "r2SCAN", "place": "the second atomic layer of NiSi", "sort": "in place of Ni", "height_over_the_boundary_A": 1.7, "neighbours": "8 Si at 2.62 to 3.29 Å and 1 Ni at 3.34 Å", "replaces_atom": 100, "moved_off_that_site_A": 0.8}, "barriers_eV": {"r2SCAN": {"clean": {"for electrons": 0.39, "for holes": 0.39}, "doped": {"for electrons": 0.26, "for holes": 0.52}}, "HSE06": {"clean": {"for electrons": 0.52, "for holes": 0.64}, "doped": {"for electrons": 0.39, "for holes": 0.77}}}, "at_a_lower_density_in_r2SCAN": {"dopant_density_in_1e14_per_cm2": 0.97, "segregation_energy_eV": {"from the interior of NiSi": -2.52}, "electron_barrier_shift_eV": -0.03, "neighbours_at_the_interface": "8 Si at 2.65 to 3.30 Å and 3 Ni at 3.25 to 3.34 Å"}, "over_all_sorts_of_site_in_r2SCAN": {"lowest_sort": {"at the interface": "as an interstitial", "inside Si": "as an interstitial", "inside NiSi": "in place of Si"}, "segregation_energy_eV": {"from the interior of Si": -2.74, "from the interior of NiSi": -1.13}, "electron_barrier_shift_eV": -0.35}, "sites": [{"relaxed_in": "r2SCAN", "place": "the interior of Si", "sort": "as an interstitial", "height_over_the_boundary_A": -13.0, "neighbours": "10 Si at 2.50 to 2.80 Å", "counts_as_the_interface": false, "energy_eV": {"r2SCAN": 2.43}, "raises_the_upper_ends_levels_against_the_lowers_by_eV": {"r2SCAN": 0.31}}, {"relaxed_in": "r2SCAN", "place": "the interface", "sort": "as an interstitial", "height_over_the_boundary_A": 0.5, "neighbours": "2 Ni at 2.64 to 2.74 Å and 9 Si at 2.71 to 3.14 Å", "largest_move_of_another_atom_A": 0.7, "counts_as_the_interface": true, "energy_eV": {"r2SCAN": -0.27}, "electron_barrier_shift_eV": {"r2SCAN": -0.35}}, {"relaxed_in": "r2SCAN", "place": "the interface", "sort": "as an interstitial", "height_over_the_boundary_A": 0.6, "neighbours": "2 Ni at 2.59 to 2.71 Å and 9 Si at 2.62 to 3.09 Å", "largest_move_of_another_atom_A": 0.7, "counts_as_the_interface": true, "energy_eV": {"r2SCAN": -0.31, "HSE06": -0.31}, "electron_barrier_shift_eV": {"r2SCAN": -0.35, "HSE06": -0.44}}, {"relaxed_in": "r2SCAN", "place": "the second atomic layer of NiSi", "sort": "in place of Ni", "height_over_the_boundary_A": 1.4, "neighbours": "7 Si at 2.58 to 3.04 Å and 1 Ni at 2.78 Å", "replaces_atom": 88, "moved_off_that_site_A": 1.2, "largest_move_of_another_atom_A": 1.2, "counts_as_the_interface": true, "energy_eV": {"r2SCAN": 0.52}, "electron_barrier_shift_eV": {"r2SCAN": -0.14}}, {"relaxed_in": "r2SCAN", "place": "the second atomic layer of NiSi", "sort": "in place of Ni", "height_over_the_boundary_A": 1.7, "neighbours": "8 Si at 2.62 to 3.29 Å and 1 Ni at 3.34 Å", "replaces_atom": 100, "moved_off_that_site_A": 0.8, "counts_as_the_interface": true, "energy_eV": {"r2SCAN": 0.0, "HSE06": 0.0}, "electron_barrier_shift_eV": {"r2SCAN": -0.13, "HSE06": -0.13}}, {"relaxed_in": "r2SCAN", "place": "the second atomic layer of NiSi", "sort": "in place of Ni", "height_over_the_boundary_A": 1.8, "neighbours": "8 Si at 2.60 to 2.89 Å and 1 Ni at 3.17 Å", "replaces_atom": 87, "moved_off_that_site_A": 0.9, "largest_move_of_another_atom_A": 1.3, "counts_as_the_interface": true, "energy_eV": {"r2SCAN": 0.14, "HSE06": 0.07}, "electron_barrier_shift_eV": {"r2SCAN": 0.16, "HSE06": 0.19}}, {"relaxed_in": "r2SCAN", "place": "the second atomic layer of NiSi", "sort": "in place of Ni", "height_over_the_boundary_A": 2.0, "neighbours": "7 Si at 2.66 to 2.92 Å and 2 Ni at 3.10 to 3.22 Å", "replaces_atom": 88, "moved_off_that_site_A": 0.6, "largest_move_of_another_atom_A": 0.8, "counts_as_the_interface": true, "energy_eV": {"r2SCAN": 0.54}, "electron_barrier_shift_eV": {"r2SCAN": 0.02}}, {"relaxed_in": "r2SCAN", "place": "the interior of NiSi", "sort": "in place of Ni", "height_over_the_boundary_A": 8.5, "neighbours": "6 Si at 2.57 to 2.66 Å and 6 Ni at 2.61 to 3.35 Å", "replaces_atom": 135, "largest_move_of_another_atom_A": 0.7, "counts_as_the_interface": false, "energy_eV": {"r2SCAN": 2.02, "HSE06": 2.03}}, {"relaxed_in": "r2SCAN", "place": "the interior of NiSi", "sort": "in place of Si", "height_over_the_boundary_A": 8.6, "neighbours": "7 Ni at 2.46 to 3.16 Å and 6 Si at 2.81 to 3.06 Å", "replaces_atom": 117, "counts_as_the_interface": false, "energy_eV": {"r2SCAN": 0.96}}, {"relaxed_in": "r2SCAN", "place": "the interior of NiSi", "sort": "in place of Ni", "height_over_the_boundary_A": 8.8, "neighbours": "6 Si at 2.52 to 2.66 Å and 6 Ni at 2.62 to 3.35 Å", "replaces_atom": 116, "counts_as_the_interface": false, "energy_eV": {"r2SCAN": 2.04}}, {"relaxed_in": "r2SCAN", "place": "the interior of NiSi", "sort": "in place of Si", "height_over_the_boundary_A": 10.0, "neighbours": "7 Ni at 2.46 to 3.15 Å and 6 Si at 2.82 to 3.04 Å", "replaces_atom": 124, "counts_as_the_interface": false, "energy_eV": {"r2SCAN": 0.83}}], "change_in_an_electrons_potential_energy": {"about": "In r²SCAN, with the dopant on that lowest site: the median over the other atoms in slices of 4 Å, against the deep atoms of Si.", "height_over_the_boundary_A": [-30, -27, -23, -18, -14, -10, -6, -2, 2, 6, 10, 14, 16], "eV": [0.0, 0.0, 0.0, 0.0, 0.0, 0.0, -0.01, -0.05, 0.28, 0.14, 0.12, 0.13, 0.14]}, "structures": {"about": "Cartesian positions in Å, both relaxed in r²SCAN. The doped one has the lowest site at the interface, and began from PET-MAD's relaxed structure. Atoms count from 1.", "cell": [[0.0, 6.6678, 0.0], [-7.6993, 0.0, 0.0], [0.0, 0.0, 60.8106]], "boundary_z": 38.18, "held_atoms": [1, 2, 8, 9, 15, 16, 22, 23, 29, 30, 31, 32, 126, 127, 128, 129, 130, 131, 132, 133, 145, 146, 147, 148, 149, 150, 151, 152], "clean": ["Si -5.764 3.333 7.995", "Si -3.839 4.444 8.755", "Si -3.841 4.445 11.110", "Si -1.916 5.556 11.897", "Si -1.918 5.556 14.254", "Si -7.692 6.667 15.041", "Si -7.694 6.668 17.399", "Si -7.689 6.666 7.995", "Si -5.764 1.110 8.755", "Si -5.766 1.111 11.110", "Si -3.841 2.222 11.897", "Si -3.843 2.222 14.254", "Si -1.918 3.333 15.040", "Si -1.919 3.334 17.398", "Si -1.914 3.333 7.995", "Si -7.689 4.444 8.755", "Si -7.691 4.445 11.110", "Si -5.766 5.556 11.897", "Si -5.767 5.556 14.254", "Si -3.843 6.667 15.041", "Si -3.844 6.668 17.399", "Si -3.839 6.666 7.995", "Si -1.914 1.110 8.755", "Si -1.916 1.111 11.110", "Si -7.691 2.222 11.897", "Si -7.692 2.222 14.254", "Si -5.768 3.333 15.040", "Si -5.769 3.334 17.398", "H -5.764 3.333 6.500", "H -7.689 6.666 6.500", "H -1.914 3.333 6.500", "H -3.839 6.666 6.500", "Si -5.769 1.111 18.185", "Si -5.771 1.112 20.543", "Si -3.846 2.223 21.330", "Si -3.848 2.224 23.688", "Si -1.924 3.335 24.477", "Si -1.927 3.335 26.836", "Si -7.701 4.447 27.620", "Si -7.705 4.447 29.979", "Si -5.787 5.563 30.772", "Si -7.694 4.445 18.184", "Si -7.695 4.445 20.542", "Si -5.770 5.556 21.327", "Si -5.771 5.556 23.684", "Si -3.848 6.668 24.470", "Si -3.850 6.668 26.827", "Si -1.921 1.106 27.607", "Si -1.919 1.102 29.961", "Si -7.706 2.220 30.753", "Si -1.919 1.111 18.186", "Si -1.921 1.112 20.544", "Si -7.696 2.223 21.331", "Si -7.697 2.224 23.690", "Si -5.772 3.335 24.477", "Si -5.774 3.337 26.837", "Si -3.850 4.451 27.625", "Si -3.853 4.455 29.987", "Si -1.925 5.557 30.784", "Si -3.844 4.445 18.184", "Si -3.845 4.445 20.541", "Si -1.921 5.556 21.329", "Si -1.922 5.557 23.686", "Si -7.695 6.667 24.469", "Si -7.695 6.666 26.825", "Si -5.773 1.112 27.617", "Si -5.773 1.114 29.975", "Si -3.835 2.222 30.738", "Si -5.798 5.563 33.134", "Si -3.870 0.010 33.894", "Si -3.900 0.019 36.244", "Si -2.466 1.166 39.442", "Si -7.708 2.221 33.108", "Si -5.756 3.308 33.832", "Si -5.720 3.309 36.163", "Si -3.847 4.466 37.010", "Si -4.459 4.518 39.267", "Si -1.931 5.559 33.153", "Si -0.018 0.022 33.955", "Si -0.022 0.046 36.338", "Si -5.736 1.171 39.537", "Si -3.822 2.220 33.085", "Si -1.918 3.331 33.937", "Si -1.917 3.329 36.315", "Si -7.625 4.435 36.931", "Si -6.796 4.504 39.088", "Ni -0.251 4.511 40.892", "Ni -4.119 6.390 40.586", "Ni -2.935 6.154 42.953", "Ni -6.649 4.504 42.990", "Si -1.287 4.507 42.937", "Si -6.411 6.209 41.332", "Si -1.841 6.068 40.905", "Si -4.433 4.504 42.044", "Ni -4.482 4.506 44.382", "Ni -0.663 6.203 44.421", "Si -2.921 6.168 45.222", "Si -6.087 6.167 44.586", "Si -0.969 4.506 45.960", "Ni -0.275 1.161 40.704", "Ni -4.120 2.625 40.572", "Ni -2.932 2.857 42.950", "Ni -6.735 1.175 43.041", "Si -1.319 1.171 42.796", "Si -6.422 2.802 41.316", "Si -1.830 2.938 40.898", "Si -4.513 1.179 42.290", "Ni -4.459 1.173 44.488", "Ni -0.663 2.810 44.419", "Si -2.919 2.846 45.221", "Si -6.087 2.845 44.589", "Si -0.984 1.173 45.986", "Si -5.783 1.142 37.133", "Si -2.011 1.109 37.122", "Ni -7.106 6.168 46.731", "Ni -3.223 4.506 46.779", "Si -5.490 4.506 46.557", "Ni -0.964 4.506 48.223", "Ni -4.854 6.166 48.154", "Ni -3.620 6.172 50.486", "Ni -7.413 4.506 50.539", "Si -1.994 4.506 50.356", "Si -7.100 6.171 48.990", "Si -2.577 6.169 48.375", "Si -5.177 4.506 49.728", "Ni -5.131 4.506 51.980", "Ni -1.325 6.173 51.924", "Ni -0.077 6.173 54.255", "Ni -3.883 4.506 54.311", "Si -6.162 4.506 54.104", "Si -3.571 6.173 52.748", "Si -6.744 6.173 52.130", "Si -1.636 4.506 53.486", "Ni -7.107 2.845 46.732", "Ni -3.230 1.173 46.799", "Si -5.508 1.172 46.588", "Ni -0.968 1.173 48.227", "Ni -4.854 2.846 48.154", "Ni -3.620 2.840 50.486", "Ni -7.413 1.172 50.532", "Si -1.996 1.172 50.365", "Si -7.100 2.842 48.990", "Si -2.577 2.843 48.376", "Si -5.171 1.172 49.724", "Ni -5.131 1.172 51.980", "Ni -1.325 2.839 51.924", "Ni -0.077 2.839 54.255", "Ni -3.883 1.172 54.311", "Si -6.162 1.172 54.104", "Si -3.571 2.839 52.748", "Si -6.744 2.839 52.130", "Si -1.636 1.172 53.486"], "doped": ["Si -5.764 3.333 8.012", "Si -3.839 4.444 8.772", "Si -3.844 4.448 11.125", "Si -1.920 5.559 11.911", "Si -1.925 5.562 14.267", "Si -7.700 6.674 15.051", "Si -7.704 6.677 17.408", "Si -7.689 6.666 8.012", "Si -5.764 1.110 8.772", "Si -5.769 1.114 11.125", "Si -3.845 2.225 11.911", "Si -3.849 2.228 14.266", "Si -1.925 3.339 15.051", "Si -1.929 3.342 17.407", "Si -1.914 3.333 8.012", "Si -7.689 4.444 8.772", "Si -7.694 4.448 11.125", "Si -5.770 5.559 11.911", "Si -5.774 5.562 14.267", "Si -3.850 6.674 15.052", "Si -3.854 6.677 17.408", "Si -3.839 6.666 8.012", "Si -1.914 1.110 8.772", "Si -1.920 1.114 11.125", "Si -7.695 2.225 11.911", "Si -7.699 2.228 14.266", "Si -5.775 3.339 15.051", "Si -5.779 3.343 17.407", "H -5.764 3.333 6.517", "H -7.689 6.666 6.517", "H -1.914 3.333 6.517", "H -3.839 6.666 6.517", "Si -5.780 1.120 18.193", "Si -5.785 1.124 20.550", "Si -3.860 2.235 21.334", "Si -3.865 2.239 23.691", "Si -1.942 3.350 24.479", "Si -1.948 3.353 26.838", "Si -7.721 4.465 27.617", "Si -7.728 4.468 29.973", "Si -5.816 5.586 30.774", "Si -7.705 4.454 18.191", "Si -7.709 4.457 20.547", "Si -5.784 5.567 21.330", "Si -5.788 5.570 23.685", "Si -3.866 6.682 24.470", "Si -3.870 6.685 26.825", "Si -1.941 1.122 27.603", "Si -1.941 1.120 29.955", "Si -7.729 2.240 30.742", "Si -1.930 1.120 18.193", "Si -1.934 1.124 20.550", "Si -7.710 2.236 21.336", "Si -7.714 2.240 23.693", "Si -5.789 3.351 24.479", "Si -5.793 3.355 26.837", "Si -3.871 4.470 27.628", "Si -3.877 4.477 29.990", "Si -1.944 5.577 30.782", "Si -3.855 4.454 18.191", "Si -3.859 4.457 20.547", "Si -1.935 5.568 21.332", "Si -1.939 5.571 23.689", "Si -7.712 6.682 24.468", "Si -7.715 6.684 26.822", "Si -5.794 1.129 27.613", "Si -5.797 1.133 29.969", "Si -3.858 2.241 30.726", "Si -5.834 5.590 33.137", "Si -3.894 0.031 33.875", "Si -3.935 0.013 36.218", "Si -2.875 1.176 39.452", "Si -7.734 2.247 33.094", "Si -5.781 3.331 33.815", "Si -5.747 3.322 36.140", "Si -3.874 4.470 36.996", "Si -4.486 4.515 39.246", "Si -1.952 5.579 33.152", "Si -0.052 0.062 33.964", "Si -0.064 0.060 36.368", "Si -5.318 1.198 39.525", "Si -3.849 2.241 33.069", "Si -1.946 3.345 33.925", "Si -1.946 3.335 36.301", "Si -7.656 4.440 36.904", "Si -6.815 4.535 39.039", "Ni -0.265 4.506 40.850", "Ni -4.125 6.248 40.653", "Ni -2.931 6.164 42.996", "Ni -6.692 4.490 43.031", "Si -1.299 4.501 42.934", "Si -6.340 6.174 41.374", "Si -1.911 6.055 40.918", "Si -4.490 4.507 42.139", "Ni -4.490 4.503 44.424", "Ni -0.676 6.240 44.396", "Si -2.922 6.175 45.236", "Si -6.101 6.175 44.581", "Si -0.960 4.502 45.933", "Sc -0.226 1.104 39.879", "Ni -4.109 2.784 40.659", "Ni -2.924 2.836 42.988", "Ni -6.725 1.181 42.992", "Si -1.277 1.161 42.606", "Si -6.350 2.827 41.322", "Si -1.880 2.921 40.905", "Si -4.474 1.177 42.284", "Ni -4.472 1.167 44.487", "Ni -0.678 2.764 44.392", "Si -2.919 2.828 45.231", "Si -6.099 2.828 44.592", "Si -1.001 1.170 45.995", "Si -5.794 1.160 37.133", "Si -2.085 1.130 37.161", "Ni -7.122 6.166 46.723", "Ni -3.224 4.502 46.770", "Si -5.501 4.504 46.559", "Ni -0.964 4.504 48.211", "Ni -4.856 6.160 48.155", "Ni -3.618 6.173 50.486", "Ni -7.411 4.505 50.539", "Si -1.992 4.505 50.356", "Si -7.103 6.169 48.987", "Si -2.578 6.162 48.375", "Si -5.175 4.505 49.730", "Ni -5.131 4.506 51.980", "Ni -1.325 6.173 51.924", "Ni -0.077 6.173 54.255", "Ni -3.883 4.506 54.311", "Si -6.162 4.506 54.104", "Si -3.571 6.173 52.748", "Si -6.744 6.173 52.130", "Si -1.636 4.506 53.486", "Ni -7.121 2.841 46.726", "Ni -3.239 1.170 46.812", "Si -5.514 1.170 46.599", "Ni -0.966 1.170 48.232", "Ni -4.855 2.849 48.158", "Ni -3.618 2.837 50.485", "Ni -7.412 1.171 50.534", "Si -1.996 1.171 50.361", "Si -7.103 2.840 48.988", "Si -2.578 2.845 48.376", "Si -5.171 1.170 49.722", "Ni -5.131 1.172 51.980", "Ni -1.325 2.839 51.924", "Ni -0.077 2.839 54.255", "Ni -3.883 1.172 54.311", "Si -6.162 1.172 54.104", "Si -3.571 2.839 52.748", "Si -6.744 2.839 52.130", "Si -1.636 1.172 53.486"]}, "notes_on_the_results": {"warnings": ["At the interface r²SCAN puts Sc 0.31 eV lower as an interstitial, so the main values aren't those of its lowest site.", "On some of the other sites r²SCAN's Fermi level reaches a band edge, which limits their shifts.", "Inside NiSi, the lowest site is a distorted one only at the higher density, and the lower density's values take an undistorted one.", "The cell is so narrow that on a main site, in r²SCAN, Sc presses one of its neighbours to 2.44 Å from one of its copy's, against 3.27 Å in the clean cell. So the results may be far from a lone dopant's.", "Inside NiSi, r²SCAN puts Sc 1.19 eV lower in place of Si, so the main value from there isn't counted from its lowest site.", "In r²SCAN the segregation energy from NiSi changes by −0.50 eV at the lower density, so the main value isn't a lone dopant's."]}, "run_times": ["r²SCAN relaxation in our DFT code, 44 runs (152 to 304 atoms): 158 to 937 s each on 16 vCPUs (AMD EPYC, Intel Xeon).", "search of the dopant's sites with the learned potential PET-MAD (152 atoms): 426 s on 16 vCPUs (Intel Xeon).", "r²SCAN single point in our DFT code, 29 runs (2 to 304 atoms): 3 to 822 s each on 16 vCPUs (AMD EPYC, Intel Xeon).", "run in our DFT code that needed a larger machine (153 atoms): 494 s on 32 vCPUs (AMD EPYC).", "r²SCAN single point in our DFT code (153 atoms): 647 s on 60 vCPUs (Intel Xeon).", "HSE06 single point in our DFT code, 10 runs (152 to 153 atoms): 263 to 472 s each on 32 vCPUs (AMD EPYC).", "HSE06 single point in our DFT code (2 atoms): 7 s on 16 vCPUs (AMD EPYC).", "HSE06 single point in our DFT code (8 atoms): 79 s on 16 vCPUs (AMD EPYC).", "r²SCAN band edges of a bulk crystal in our DFT code, 2 runs (2 atoms): 5 s each on 16 vCPUs (AMD EPYC).", "HSE06 band edges of a bulk crystal in our DFT code (2 atoms): 7 s on 16 vCPUs (AMD EPYC)."]}